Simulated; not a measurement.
{"formula": "Pd6Cu5Sb", "space_group": "Cmmm", "property": "relaxed structure and formation energy", "method": {"name": "r²SCAN", "program": "dft", "known_error": "On alloys and other crystals with few anions or none in our tests, it missed measured formation enthalpies by 0.05 eV per atom and volumes by 1.5% on average. Its competing phases and elements may have used any of our builds. Put on one zero, their energies agreed within 0.13 meV per atom in nine of ten, but about one magnetic run in fifty ended in another state."}, "notes": ["A learned potential took the relaxation's first steps, and DFT finished it. No distortion of lower symmetry was looked for, except any that an order of spins or orbitals brings, so the crystal may be unstable against one.", "The values with spin–orbit coupling rest on a further run, with no atom moved. All the others leave it out.", "The hull is built from a list of measured and predicted phases of these elements, in the same method. Most of those were relaxed by a learned potential and then loosely by DFT, which in a few left the potential's cell as it was.", "In our tests the cohesive energies of 22 transition metals missed by 0.4 eV per atom on average, and a compound carries its elements' errors in proportion.", "The states at the Fermi level are averaged over about 0.1 eV.", "A label such as Pd1 counts that element's sites, in the structure's order.", "The formation energy is relative to fcc Pd (ferromagnetic in r²SCAN, unlike the real metal; the moments lower that metal by about 10 meV per Pd atom), fcc Cu and rhombohedral Sb.", "Our list of phases has no other structure of this formula, so none was compared."], "values": {"formation_energy_eV_per_atom": -0.225, "energy_above_hull_meV_per_atom": 0, "cohesive_energy_eV_per_atom": 4.11, "band_gap_eV": 0.0, "states_at_fermi_level_per_eV_per_atom": 0.3, "unenhanced_sommerfeld_coefficient_mJ_per_K2_per_mol_of_atoms": 0.7, "density_g_per_cm3": 10.7, "volume_Å3_per_atom": 13.95, "magnetic_order": "none", "formation_energy_with_spin_orbit_eV_per_atom": -0.221, "band_gap_with_spin_orbit_eV": 0.0, "states_at_fermi_level_with_spin_orbit_per_eV_per_atom": 0.3, "dimensions_of_bonding": 3, "is_polar": false, "nearest_neighbours_Å": {"Pd–Cu": 2.58, "Pd–Sb": 2.67}, "neighbours": {"Pd1": "6 Cu (4 at 2.61 and 2 at 2.75 Å), 2 Sb at 2.68 Å and 4 Pd at 2.89 Å", "Pd2": "7 Cu at 2.58 to 2.68 Å, 1 Sb at 2.67 Å and 4 Pd (2 at 2.87 and 2 at 2.89 Å)", "Cu1": "8 Pd at 2.61 Å and 4 Cu at 2.90 Å [distorted cuboctahedron]", "Cu2": "8 Pd (2 at 2.59 and 6 at 2.61 Å) and 4 Cu (2 at 2.87 and 2 at 2.90 Å) [distorted cuboctahedron]", "Cu3": "8 Pd (2 at 2.58, 4 at 2.68 and 2 at 2.75 Å), 2 Cu at 2.74 Å and 2 Sb at 2.96 Å", "Sb": "8 Pd (4 at 2.67 and 4 at 2.68 Å) and 4 Cu at 2.96 Å"}, "lowest_mixture_of_other_formulas": [{"formula": "Pd3Cu4", "space_group": "R-3", "share_of_atoms": 0.517, "formation_energy_eV_per_atom": -0.121, "structure_is_from": "Alexandria"}, {"formula": "Pd20Sb7", "space_group": "R-3", "share_of_atoms": 0.321, "formation_energy_eV_per_atom": -0.439, "structure_is_from": "the Materials Project"}, {"formula": "PdCu3", "space_group": "P4/mmm", "share_of_atoms": 0.162, "formation_energy_eV_per_atom": -0.102, "structure_is_from": "the Materials Project"}], "energy_above_that_mixture_meV_per_atom": -5}, "structure": {"cell": {"a": 4.091, "b": 12.208, "c": 6.701}, "sites": [["Pd", "4k", 0, 0, 0.2425], ["Pd", "8n", 0, 0.3327, 0.2431], ["Cu", "2b", 0.5, 0, 0], ["Cu", "4i", 0, 0.1678, 0], ["Cu", "4j", 0, 0.1754, 0.5], ["Sb", "2c", 0.5, 0, 0.5]], "relaxed_in": "r²SCAN", "before_relaxation": {"source": "a calculated one from the Open Quantum Materials Database", "space_group": "Cmmm", "cell": {"a": 4.116, "b": 12.29, "c": 6.807}, "sites": [["Pd", "4k", 0, 0, 0.2447], ["Pd", "8n", 0, 0.3329, 0.2434], ["Cu", "2b", 0.5, 0, 0], ["Cu", "4i", 0, 0.1673, 0], ["Cu", "4j", 0, 0.1758, 0.5], ["Sb", "2c", 0.5, 0, 0.5]]}}, "notes_on_the_results": {"notes": ["The relaxed crystal is itself among the listed phases, one from OQMD.", "No lower state came from starting with parallel spins."]}, "run_times": {"relaxation_and_ground_state": ["The learned potential PET-MAD, first guess at the structure, which DFT may not use (12 atoms): 9 s on 4 vCPUs (AMD EPYC).", "r²SCAN single point, 5 runs (12 atoms): from 15 s (48 k-points, spin-polarised) to 49 s (480 k-points) on 4 vCPUs, summing to 2.1 min.", "r²SCAN relaxation (12 atoms, 240 k-points, 6 steps): 16 s on 16 vCPUs (AMD EPYC).", "r²SCAN single point with band energies (12 atoms, 300 k-points, bands at 244 k-points): 18 s on 16 vCPUs (AMD EPYC).", "r²SCAN single point with density of states (12 atoms, 144 k-points, 1,152-point k-mesh for the density of states): 16 s on 16 vCPUs (AMD EPYC).", "r²SCAN+SOC single point with density of states (12 atoms, 144 k-points, 1,152-point k-mesh for the density of states): 88 s on 16 vCPUs (Intel Xeon).", "Together these used 46 vCPU-minutes."]}}